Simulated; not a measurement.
{"formula": "K2Sn(NH2)6", "space_group": "R-3", "property": "point defect", "of": {"defect": "K vacancy"}, "method": {"name": "DD-RSH-CAM supercell at one k-point, with the atoms held where r²SCAN left them after a search in PBEsol, and corrected for its size", "program": "VASP 6.6.1, with our DFT code for the band gap and the permittivities, and pydefect 0.10.1 for the correction"}, "notes": ["Charges from +1 to −1 were calculated, in a supercell of 84 atoms whose images lie 9.9 Å apart. There, at one mean-value k-point, away from Γ, VASP relaxed five defect structures with PBEsol, and then, with r²SCAN, the best at each charge that the defect held. A relaxation stops, often at its first step in the second functional, once it is predicted to gain under 4 meV more in the first or 8 meV in the second, and that gain is counted. One that runs out of steps may have up to 50 meV left. The size correction (after Kumagai and Oba) uses a static permittivity of 4.7 to 5.3 by axis.", "Only the nearest neighbours are listed, so longer bonds may be left out.", "The remaining notes are on the crystal's structure and ground state.", "The gap in r²SCAN is typically 20 to 30% too narrow, by our tests."], "caution": "Some of these results are doubtful; see the notes after them.", "values": {"host_band_gap_eV": 6.05, "stable_charges": [0, -1], "further_charges_may_be_stable": true, "transition_levels": [{"charges": "0/-1", "above_valence_band_eV": 2.39, "below_conduction_band_eV": 3.66}]}, "structure": {"cell": {"a": 6.317, "c": 20.026}, "sites": [["K", "6c", 0, 0, 0.178], ["Sn", "3a", 0, 0, 0], ["N", "18f", 0.003, 0.2795, 0.0657], ["H", "18f", 0.0421, 0.7636, 0.2957], ["H", "18f", 0.0692, 0.5534, 0.2584]], "relaxed_in": "r²SCAN", "starting_structure": "a calculated one from the Materials Project"}, "ground_state": {"method": "r²SCAN", "program": "our DFT code", "energy_above_hull_meV_per_atom": 0, "magnetic_order": "none"}, "notes_on_the_results": {"notes": ["VASP then ran DD-RSH-CAM on two of the defect's structures and on the perfect cell, with the atoms held. Those are the states that were stable in r²SCAN or might become so, and the hybrid hasn't tested any other charge. The valence-band top is the perfect cell's highest level, moved by r²SCAN's step from its k-point to the true top, and the gap of 6.0 eV is DD-RSH-CAM's by our DFT code. These values leave out spin–orbit coupling, which hardly changes the ground state's gap. DD-RSH-CAM's share of exact exchange falls from 100% at short range to 38% at long range, which is the inverse of the crystal's electronic permittivity, and is half way between at 0.4 Å.", "As the Fermi level rises through the gap, the defect's charge goes from 0 to −1. (0/−1) lies 2.39 eV above the valence-band top and 3.66 eV below the conduction-band bottom. No positive state was found to be stable in the gap (but no starting structure put a second hole into the first one's distortion).", "Counting from the valence-band top, the study from r²SCAN's energies, in HSE06's gap of 3.8 eV, has (0/−1) at 1.77 eV. That puts (0/−1) 2.07 eV below HSE06's conduction-band bottom. That study's energy at a charge of 0 isn't plain r²SCAN's, whose self-interaction tends to spread a carrier. The trapped hole's energy is taken from its orbital, as calculated in the same structure without that carrier.", "At a charge of −1, its 6 nearest N (at first 2.85 to 2.93 Å away) move about 0.1 Å outwards, and its 9 nearest H (at first 2.87 to 3.46 Å away) move by up to 0.1 Å outwards and 0.3 Å inwards. At a charge of 0, with one unpaired electron and 90% of the atoms' spin on two N, one H atom nearby moves 1.1 Å towards the site, and then has 1 N at 1.02 Å, while 4 other H atoms move 0.5 to 1.0 Å.", "At a charge of 0, DD-RSH-CAM leaves a force of 0.8 eV/Å, net of any in the perfect cell, on an atom, so that state might gain up to some tenths of an eV by relaxing. With self-interaction taken out, the study in r²SCAN traps a hole 1.77 eV from the valence-band top, at a charge of 0. Methods can differ by half an eV or more on such a carrier, even on one structure."], "on_the_method": {"known_error": "This sort of defect wasn't checked systematically, but donors' levels deeper than 0.1 eV were 0.4 eV from measured ones on average, and anion vacancies' 0.2 eV."}}, "run_times": {"this_property": ["Our DFT code, r²SCAN DFPT permittivity and Born charges with their ground state (21 atoms, 81 k-points, further k-points of its own for the field's response): 11 s on 16 vCPUs (AMD EPYC).", "Our DFT code, RPA@r²SCAN dielectric matrix at one q-point with its ground state (21 atoms, 4 k-points, 962 empty bands, 150 eV screening cutoff): 15 s on 16 vCPUs (AMD EPYC).", "Our DFT code, DD-RSH-CAM single point (21 atoms, 50 k-points): 34 s on 16 vCPUs (AMD EPYC).", "Our DFT code, r²SCAN single point (21 atoms, 50 k-points): 6 s on 4 vCPUs (AMD EPYC).", "Our DFT code, HSE06 single point (21 atoms, 50 k-points): 31 s on 16 vCPUs (AMD EPYC).", "Our DFT code, r²SCAN single point with band energies (21 atoms, 98 k-points, bands at 4 k-points): 9 s on 4 vCPUs (AMD EPYC).", "Our DFT code, r²SCAN DFPT Γ-point phonons, permittivity and Born charges with their ground state (21 atoms, 81 k-points, further k-points of its own for the field's response): 32 s on 16 vCPUs (AMD EPYC).", "pydefect, finite-size charge corrections, 11 runs: 2 to 4 s each on 4 vCPUs (AMD EPYC), summing to 28 s.", "Its runs, timed or not, include those on the perfect crystal, and the semilocal search for the defect's structures."]}}